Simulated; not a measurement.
{"formula": "CaLa2Pd", "space_group": "Cmcm", "property": "magnetic ground state among collinear orders", "method": {"name": "r²SCAN", "program": "dft", "known_error": "On metals with no moment on V to Ni or in an f shell in our tests, it told rightly whether a magnet has a net moment or is an antiferromagnet in 4 of 7, gave moments to 7 of 18 that have no magnetic order, and made weak magnets' moments several times too large. Its competing phases and elements may have used any of our builds. Put on one zero, their energies agreed within 0.13 meV per atom in nine of ten, but about one magnetic run in fifty ended in another state."}, "notes": ["The moments are spins alone, and a site's is that within a sphere whose radius is about 0.4 of its atom's shortest bond.", "r²SCAN can give a metal moments that are too large, or that the real one lacks, and can choose the wrong order."], "caution": "Some of these results are doubtful; see the notes after them.", "values": {"magnetic_order": "ferromagnetic", "kind_of_order_is_decided_in_this_method": false, "net_moment_μB_per_formula_unit": 0.79, "magnetisation_T": 0.071, "site_moments_μB": {"Ca": 0.04, "La": 0.11, "Pd": 0.03}, "spin_polarisation_at_fermi_level_percent": -21, "list_of_orders": [{"order": "parallel spins", "energy_meV_per_magnetic_atom": 0}, {"order": "no moments", "energy_meV_per_magnetic_atom": 33}]}, "structure": {"cell": {"a": 4.058, "b": 12.731, "c": 10.075}, "sites": [["Ca", "4c", 0, 0.0814, 0.25], ["La", "8f", 0, 0.3584, 0.0643], ["Pd", "4c", 0, 0.7699, 0.25]], "relaxed_in": "r²SCAN", "starting_structure": "a calculated one from the Alexandria database"}, "ground_state": {"method": "r²SCAN", "program": "dft", "energy_above_hull_meV_per_atom": 55}, "notes_on_the_results": {"notes": ["A rougher run with slight opposed spins ended close enough in energy to parallel spins that those may not be the lowest, so the kind of order isn't decided.", "By their coarse meshes of k-points, the list's energies can be several meV off.", "The polarisation is averaged over about 0.1 eV, and is negative since it favours the minority spin.", "This is the lowest state found from seven collinear starts. The list's distances and energies, per La, are from rougher runs with fewer k-points, on the structure relaxed from parallel spins. With the two compared states relaxed and with the full k-points, the best other state lies 20 meV per La higher. Most of the moment lies outside the spheres of the atoms that count as magnetic, so these energies aren't couplings between those atoms' spins. One rougher run, whose opposed spins are slight within the atomic spheres, ended 4.4 meV per La above parallel spins, and isn't counted among the other states. So parallel spins may lead by less or not at all."]}}